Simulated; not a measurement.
{"formula": "Tl3Mn2UTe6", "space_group": "C2/m", "property": "magnetic ground state among collinear orders", "method": {"name": "r²SCAN+rVV10", "program": "dft", "known_error": "On compounds of Ce, Yb and the actinides in our tests, it told rightly whether a magnet has a net moment or is an antiferromagnet in 29 of 41, and gave moments to 30 of 43 that have no magnetic order. Its competing phases and elements may have used any of our builds. Put on one zero, their energies agreed within 0.13 meV per atom in nine of ten, but about one magnetic run in fifty ended in another state."}, "notes": ["The moments are spins alone, and a site's is that within a sphere whose radius is about 0.4 of its atom's shortest bond.", "A label such as Te1 counts that element's sites, in the structure's order.", "The values with spin–orbit coupling rest on a further run, with no atom moved and the spins started along c. All the others leave it out. A small change in an actinide's spin doesn't show that the coupling matters little.", "A partly filled 5f shell has several states in r²SCAN, and a calculation can end in one that is up to 0.1 eV per atom above the lowest, with another gap and another ranking of the magnetic orders.", "The moments on uranium are the spins alone, without the orbital moment, which opposes the spin and is usually as large or larger. The real moments on uranium, and their order, may be quite different, or they may vanish.", "Without a U, the gap in r²SCAN+rVV10 of a compound with moments on an open d shell can be several times too narrow."], "caution": "Some of these results are doubtful; see the notes after them.", "values": {"magnetic_order": "antiferromagnetic", "kind_of_order_is_decided_in_this_method": false, "net_moment_μB_per_formula_unit": 0.0, "site_moments_μB": {"Mn": [4.42, -4.42], "U": [2.02, -2.02], "Te1": [0.05, -0.05], "Te2": [0.06, -0.06]}, "with_spin_orbit": {"sizes_of_spin_moments_μB": {"Mn": 4.42, "U": 1.83}}, "without_it_on_the_same_k_points": {"sizes_of_spin_moments_μB": {"Mn": 4.42, "U": 2.02}}, "list_of_orders": [{"order": "the ground state's order (spins opposed in none of the Mn–U pairs at 4.21 Å, none of the Mn–Mn pairs at 4.22 Å and all at 8.41 Å)", "energy_meV_per_magnetic_atom": -0.2}, {"order": "parallel spins", "energy_meV_per_magnetic_atom": 0}, {"order": "spins opposed in none of the Mn–U pairs at 4.21 Å, half of the Mn–Mn pairs at 4.22 Å and half at 8.41 Å", "energy_meV_per_magnetic_atom": 16.1}, {"order": "spins opposed in all of the Mn–U pairs at 4.21 Å, all of the Mn–Mn pairs at 4.22 Å and none at 8.41 Å", "energy_meV_per_magnetic_atom": 17.7}]}, "structure": {"cell": {"a": 7.323, "b": 12.673, "c": 8.414, "beta": 106.85}, "sites": [["Tl", "2a", 0, 0, 0], ["Tl", "4g", 0, 0.3383, 0], ["Mn", "4h", 0, 0.168, 0.5], ["U", "2d", 0, 0.5, 0.5], ["Te", "4i", 0.2255, 0, 0.7052], ["Te", "8j", 0.2397, 0.3291, 0.707]], "relaxed_in": "r²SCAN+rVV10", "starting_structure": "a calculated one from the Alexandria database"}, "ground_state": {"method": "r²SCAN+rVV10", "program": "dft", "energy_above_hull_meV_per_atom": 15}, "notes_on_the_results": {"notes": ["By their coarse meshes of k-points, the list's energies can be several meV off.", "The magnetic order is undecided, since the lowest states are too close to rank with confidence. One of them has a net moment of 11.0 μB per formula unit, and the values are for another. Spins are parallel out to 7.32 Å, and opposed in 4/5 of the Mn–Mn pairs at 8.41 Å and in all of the U–U pairs at 8.41 Å. The spins form alternating (001) layers, 8.1 Å apart.", "This is the lowest state found from 15 collinear starts. The list's distances and energies, per Mn or U atom, are from rougher runs with fewer k-points, on the structure relaxed from parallel spins. With the two compared states relaxed and with the full k-points, this state lies 0.3 meV per Mn or U atom below parallel spins. The gap depends on the order: in r²SCAN+rVV10 and on the same k-points, another state, with a net moment of 11.0 μB per formula unit, has no gap. The list leaves out further states, from +19.3 up. In the list, the state at 0 is a metal.", "The ground state's band edges weren't searched for again with spin–orbit coupling, so its gap with that may be too wide."]}}